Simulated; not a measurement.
{"formula": "Ir2FeGa", "space_group": "P4/mmm", "property": "plasma frequency and Fermi velocity", "method": {"name": "r²SCAN", "program": "The DFT code and BoltzTraP2 26.3.1", "known_error": "In our tests on 28 metals, its plasma frequencies missed the measured ones by 13% in the median and were mostly too high, most of all in the magnets Fe and FeSn, at 1.7 and 2.6 times the measured."}, "notes": ["BoltzTraP2 interpolated the bands from 324 irreducible k-points. The sums over the Fermi surface are at 300 K, without spin–orbit coupling. The plasma frequency is Drude's, unscreened. All electrons are taken to have one mean free path λ, which isn't calculated. Correlations that make electrons heavier are left out.", "These are the figures of the magnetic order that is given, and can change much with that order.", "The remaining notes are on the crystal's structure and ground state.", "r²SCAN puts the magnetic metals Cr, Fe and Co too low in energy beside many of their compounds, so one that has been made can seem unstable, most of all where that element is among its competing phases.", "r²SCAN can give a metal moments that are too large, or that the real one lacks, and can choose the wrong order."], "structure": {"cell": {"a": 3.021, "c": 5.994}, "sites": [["Ir", "2g", 0, 0, 0.2502], ["Fe", "1c", 0.5, 0.5, 0], ["Ga", "1d", 0.5, 0.5, 0.5]], "relaxed_in": "r²SCAN", "starting_structure": "a calculated one from the Open Quantum Materials Database"}, "values": {"plasma_frequency_eV": 4.99, "rms_fermi_velocity_1e5_m_per_s": 6.99, "resistivity_times_mean_free_path_1e-16_ohm_m2": 15.6, "lowest_plasma_frequency_eV": 4.08, "highest_plasma_frequency_eV": 5.39, "resistivity_times_mean_free_path_along_best_axis_1e-16_ohm_m2": 12.9, "resistivity_times_mean_free_path_along_worst_axis_1e-16_ohm_m2": 27.2, "spin_polarisation_of_current_percent": 18}, "ground_state": {"method": "r²SCAN", "program": "dft", "energy_above_hull_meV_per_atom": 22, "magnetic_order": "ferromagnetic"}, "notes_on_the_results": {"notes": ["The plasma frequency is 5.39 eV in the ab plane and 4.08 along c, with a root mean square of 4.99.", "The resistivity times λ is 12.9 × 10⁻¹⁶ Ω m² in the ab plane and 27.2 along c, with a harmonic mean of 15.6.", "The mean plasma frequency is 3.84 eV for the majority spin and 3.20 eV for the minority spin, which add in squares. In these sums the two spins have 0.07 and 0.19 states per eV and atom, with root-mean-square velocities of 10.2 and 5.27 × 10⁵ m/s. With one relaxation time, the current's spin polarisation is 18%, in favour of the majority spin.", "The remaining notes are on the crystal's structure and ground state.", "The crystal lies 22 meV per atom above another structure of this formula, one from the Materials Project in space group Fm-3m."]}, "run_times": {"this_property": ["r²SCAN single point with band energies, 3 runs (4 atoms, 3,872 k-points, spin-polarised): from 6 s (bands at 135 k-points) to 9 s (bands at 320 k-points) on 16 vCPUs (AMD EPYC), summing to 21 s.", "BoltzTraP2, band interpolation and Boltzmann transport, 2 runs (4 atoms, 11 bands): 19 s (135 irreducible k-points) and 20 s (324 irreducible k-points) on 4 vCPUs (AMD EPYC).", "Together these used 8.2 vCPU-minutes."]}}